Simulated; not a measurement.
{"fragment": "CFCCHC(CF2)O", "formula": "C5HOF3", "face": "θ-CuAl₂(101)", "about": "Part of a network of reactions for the thermal atomic layer deposition of CuAl2 on itself. The slab was cut from the crystal at rev-vdW-DF2's lattice (a = 6.044, c = 4.870 Å), and is 6.3 Å thick, with its lowest 42% of atoms held and Al and Cu outermost. In rev-vdW-DF2 its surface energy is 20% above that of the lowest face that was tried, (001), at chemical potentials midway between those of the film's equilibria with its two neighbouring solids. In rev-vdW-DF2's tests of this slab with Cl, CO and an adatom, a finer k-mesh than the energies' moved an energy of adsorption by up to 0.03 eV (2.5%), a wider cell (where the site was the same) by 0.01 eV (1.1%), and more held layers by 0.11 eV (10.4%), where the percentages are of those energies' mean size. By rev-vdW-DF2's static energies this ending would take up more Al even at the film's Al-poor limit, so a lone fragment here binds to a face that would probably be partly covered. The film is taken to be this form of the crystal, though it may grow in another, or be amorphous.", "method": "Plane-wave PAW DFT. rev-vdW-DF2 made the structures and vibrations, from starts that learned potentials proposed, and r²SCAN+rVV10, optB88-vdW and RPBE are single points on those structures. optB88-vdW is close kin to rev-vdW-DF2, so their agreement shows little, and RPBE has no dispersion, so it binds large fragments too weakly. A star marks what is adsorbed. Each fragment is alone in its cell on a clean face, where a film that grows is crowded and rough. Energies are electronic, with no zero-point energy unless they say so. The slab is Al48Cu24, with its lowest 30 atoms held, in a cell of 1.41 nm² by 25 Å, with a dipole correction. Its k-mesh is 2×2 shifted for structures and 3×3 shifted for energies, which are extrapolated from a Gaussian smearing of 0.2 eV. Each energy had a search for lower electronic states. rev-vdW-DF2's also tested for a magnet, and the other methods have spin only where it found one. Free molecules and solids were relaxed in rev-vdW-DF2 too, in cells and meshes of their own, and each method has one cutoff for them and the slab. Atoms count as bonded within 1.22 times the sum of their covalent radii plus 0.1 Å, and hollows of different stacking aren't told apart. Wavenumbers are with the slab held still, so by the reduced mass the stretch of a bond to one of its atoms is too low, by up to about half where that atom is much the lighter.", "search": "The learned potential PET-MAD relaxed 112 starts, which were made by docking it at random sites. It then tried 96 changes to the lowest. Another learned potential relaxed 144 more starts. DFT relaxed 5 of the proposed structures.", "known_errors": ["Against 9 binding energies of H, O and small molecules on Ru, Rh and Ir, derived from measurements, the mean absolute error was 0.33 eV (29% of the mean size) in rev-vdW-DF2, 0.49 (43%) in r²SCAN+rVV10, 0.33 (29%) in optB88-vdW and 0.29 (25%) in RPBE. In rev-vdW-DF2, all of them were too strong. RPBE's error is mostly that of NH₃ and two alkanes, which it binds too weakly or not at all. In rev-vdW-DF2, 7 differences between them of over 0.2 eV (0.61 on average) were 25% off, and 100% had the right sign. So rev-vdW-DF2 missed our pass mark (0.2 eV and 25%, with differences under 50% off and 85% right in sign). Trends between faces are barely tested. No measured case had a halogen, a precursor or a large ligand, or was on Mo or a compound.", "A random 75 early fragments were searched again, about three times as hard and from another seed. In rev-vdW-DF2 that found a state over 0.1 eV lower (3% of a mean formation energy) in 6 of them, by at most 0.8 eV. The larger ones among them had had about 50 to 65 starts on PET-MAD, where later ones have 112."], "first_starts_that_became_something_else_on_PET-MAD": {"CCCHC(CF2)O* + F*": 23, "CFCCHC(CF)O* + F*": 15, "CCCHC(CF)O* + 2 F*": 9, "CFCCHC(C)O* + 2 F*": 2, "others": 2}, "formation_energy_eV": {"reaction": "H2O(g) + 5 CH4(g) + 3 HF(g) → CFCCHC(CF2)O* + 12 H2(g)", "rev-vdW-DF2": 8.39, "r²SCAN+rVV10": 9.16, "optB88-vdW": 8.02, "RPBE": 10.99, "range": "2.97 eV, 32% of their mean size (1.14 eV without RPBE)", "signs": "agree"}, "in_rev-vdW-DF2": {"bonded": "O to 2 Al; C to 1 Al and 1 Cu (×2); C to 1 Al", "bonds_to_the_slab_Å": {"O1–Al(s)": [1.92, 1.94], "C5–Al(s)": [1.99], "C5–Cu(s)": [2.15], "C6–Al(s)": [2.02], "C6–Cu(s)": [2.24], "C8–Al(s)": [2.15]}, "own_bonds_Å": {"O1–C2": 1.38, "C2–C3": 1.38, "C3–C5": 1.45, "C5–C6": 1.38, "C6–F7": 1.37, "C2–C8": 1.5, "C8–F9": 1.38, "C8–F10": 1.45}, "bader_charge_e": -3.21, "bader_charges_e": {"O1": -1.46, "C2": 0.38, "C3": -0.05, "C5": -0.67, "C6": -0.13, "F7": -0.64, "C8": 0.53, "F9": -0.64, "F10": -0.63}, "work_function_eV": {"clean": 4.6, "with_it": 4.83}, "d_band_centre_of_the_bonded_atoms_when_clean_eV": -3.3, "largest_move_of_a_slab_atom_Å": 0.89, "wavenumbers_cm-1": "72 85 138 166 183 191 202 216 254 281 359 369 410 485 513 561 596 710 764 782 825 900 981 1018 1074 1130 1222 1442 1473 3077", "poses_and_their_eV_above_it_on_the_structures_mesh": [["O to 2 Al; C to 1 Al and 1 Cu (×2); C to 1 Al", 0.0], ["O to 1 Al; C to 1 Al and 1 Cu; C to 1 Al (×2)", 0.14], ["O to 1 Al; C to 1 Al and 1 Cu (×2)", 0.16], ["O to 1 Al; C to 1 Al (×2); C to 1 Al and 1 Cu (×2)", 0.19], ["O to 1 Al; C to 1 Al and 1 Cu; C to 1 Al (×2)", 0.37]], "structure_Å": "O1 0.00 0.00 -0.16; C2 -0.14 -0.69 1.03; C3 -1.29 -0.46 1.76; H4 -1.42 -0.95 2.73; C5 -2.25 0.43 1.14; C6 -3.57 0.72 1.42; F7 -4.15 0.24 2.57; C8 1.00 -1.58 1.39; F9 0.67 -2.28 2.53; F10 2.06 -0.70 1.82; Al(s) 0.91 -0.57 -1.78; Al(s) -1.37 1.32 -0.40; Cu(s) -3.38 -0.65 -0.34; Al(s) -4.57 1.78 0.04; Al(s) 1.67 -2.79 -0.25"}, "notes_on_the_results": {"doubts": ["It moves an atom of the slab by 0.89 Å, so it doesn't simply lie on the face as that was cut."]}, "run_times": ["a search for a fragment's poses with the learned potential PET-MAD (82 atoms): 860 s on 16 vCPUs (AMD EPYC).", "relaxations with a learned potential, and not DFT (82 atoms): 43 s on one shared H100.", "rev-vdW-DF2 relaxation of a slab, 6 runs (72 to 82 atoms): 51 to 354 s each on 16 vCPUs (AMD EPYC, Intel Xeon).", "rev-vdW-DF2 single point on a slab, with a search for lower electronic states, 3 runs (72 to 82 atoms): 18 to 622 s each on 16 vCPUs (AMD EPYC, Intel Xeon).", "r²SCAN+rVV10 single point on a slab, with a search for lower electronic states, 2 runs (72 to 82 atoms): 279 to 322 s each on 16 vCPUs (AMD EPYC, Intel Xeon).", "optB88-vdW single point on a slab, with a search for lower electronic states, 2 runs (72 to 82 atoms): 32 to 99 s each on 16 vCPUs (Intel Xeon).", "RPBE single point on a slab, with a search for lower electronic states, 2 runs (72 to 82 atoms): 27 to 47 s each on 16 vCPUs (AMD EPYC, Intel Xeon).", "rev-vdW-DF2 force constants of an adsorbate by finite differences in the DFT code, 2 runs (82 atoms): 572 to 732 s each on 16 vCPUs (AMD EPYC, Intel Xeon)."]}